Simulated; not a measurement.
{"material": "amorphous Sc₀.₉Ta₀.₁O₁.₃₇N₀.₁₅ on monolayer WSe₂", "family": "amorphous insulators on monolayer channels", "design": {"channel": "WSe2", "host": "Sc", "guest": "Ta", "share": 0.1, "nitrogen": 0.1}, "what": "one periodic stack of amorphous Sc₀.₉Ta₀.₁O₁.₃₇N₀.₁₅ and monolayer WSe₂, with two interfaces", "formula": "Sc45Ta5W12H8N8O72Se24", "method": "A stack is periodic, with one perfect trigonal prismatic sheet of 12 formula units between the two faces of a film of the insulator. The film was melted and quenched alone by the learned potential PET-MAD, with every mass set to 25 u, and four hydrogens on each face, which extra anions balance (two H₂O in an oxide). Restraints kept it within 21 Å, the anions apart, and each hydrogen on an anion near its face. That potential, with D3's dispersion, laid the sheet on the film and set the stack's height. Then r²SCAN+rVV10 relaxed its atoms for up to about eight steps at Γ, and r²SCAN at one other k-point lined up the sheet and the film's middle by the potentials at their atoms. The insulator's edges are medians over 6 cells of the glass alone, which PET-MAD quenched and r²SCAN relaxed. They are from PBE0 with 1/ε∞ of exact exchange, in one snapshot of PET-MAD's zero-point and 300 K vibrations. The sheet is cut from the 2H crystal, as r²SCAN+rVV10 relaxes that. Its edges are the free sheet's in HSE06, each moved as spin–orbit coupling moves r²SCAN's. The code is our DFT code, but for the crystal, the spin–orbit shifts and the glass's ε∞, which are VASP's.", "check_against_measurements": {"summary": "This method failed its check, against 20 barriers for holes by photoemission on MoS₂ and WS₂ of one or more layers. A change of insulator was 1.31 eV off (root mean square), where 0.5 was allowed and predicting no change gives 1.28. The values were 1.0 eV off, and the worst, one each of TiO₂ and ZnO, 2.5 eV. Three changes of channel on silica were 0.95 eV off, against 0.57. Six conduction edges by internal photoemission were from 0.4 eV too low to 1.4 eV too high. These figures are from before hydrogen was tethered to the anions in the melt. The channel's gap, which the barrier for electrons subtracts, is unchecked, as are the density, the permittivity and the bonds.", "properties": {}}, "caveats": ["The barriers rest on the dipoles of the film's faces, which the potential and the assumed amount of hydrogen set, and the standard errors leave that out. The potential feels no long-range field, and nothing keeps a film unpolarised. So a stack's barriers are for the film's middle, between faces whose own can differ by 2 eV. An insulator that is grown on a sheet may meet it quite differently, and its screening of the sheet's gap isn't included.", "A stack has a gap if r²SCAN gives it over 0.3 eV at its one k-point. The others are averaged in, and the mean is unsound if they are the majority.", "By our own rule, a cell is partly crystallised if its cations' strongest Bragg peak is over half a perfect crystal's. Glassy ones have 0.15 to 0.4 of it, and some lie between.", "The hybrid's gaps of these glasses can miss those of real films by about 2 eV either way. Silica's is 9.9 eV against a measured 8.9 (Afanas'ev and Stesmans, 2000).", "The quick quench leaves defects in some films, such as molecules of water, or silicon with under four anions."], "this_stack": {"electron_barrier_ev": 1.79, "hole_barrier_ev": 1.284, "r2scan_gap_at_one_k_point_ev": 1.917}, "mean_of_all_stacks": {"electron_barrier_ev": 1.68, "hole_barrier_ev": 1.401, "percent_with_a_gap": 100.0}, "partly_crystallised": false, "strongest_bragg_peak_of_the_cations": 0.361, "closest_pair_across_without_hydrogen": {"atoms": "Se–O", "angstrom": 2.94}, "hydrogens_on_no_anion": 0, "oxygens_with_two_or_more_hydrogens": 0, "quench_ps": 14.1, "structure_from_learned_potential": {"lattice_angstrom": [[11.424, 0.0, 0.0], [-5.712, 9.894, 0.0], [0.0, 0.0, 23.247]], "sites_fractional": [["W", 0.1787, 0.6617, 0.0736], ["Se", 0.8442, 0.3285, 0.0006], ["Se", 0.8449, 0.3271, 0.1447], ["W", 0.3441, 0.9948, 0.0719], ["Se", 0.0089, 0.6576, 0.0035], ["Se", 0.011, 0.6616, 0.1447], ["W", 0.1809, 0.1616, 0.0714], ["Se", 0.8446, 0.8265, 0.0005], ["Se", 0.8454, 0.8285, 0.1436], ["W", 0.3475, 0.4959, 0.0737], ["Se", 0.0124, 0.1629, 0.0004], ["Se", 0.0152, 0.1651, 0.1402], ["W", 0.5113, 0.8268, 0.0725], ["Se", 0.1826, 0.4973, 0.0023], ["Se", 0.1785, 0.4948, 0.1447], ["W", 0.5119, 0.3287, 0.0727], ["Se", 0.1775, 0.9935, 0.0001], ["Se", 0.1787, 0.9954, 0.1437], ["W", 0.6785, 0.6606, 0.0731], ["Se", 0.3467, 0.3303, 0.0008], ["Se", 0.3448, 0.327, 0.1444], ["W", 0.8447, 0.994, 0.0714], ["Se", 0.5135, 0.661, 0.0016], ["Se", 0.513, 0.6624, 0.1452], ["W", 0.6783, 0.1622, 0.0724], ["Se", 0.3449, 0.8268, 0.0012], ["Se", 0.345, 0.8294, 0.1439], ["W", 0.8426, 0.4925, 0.0737], ["Se", 0.5118, 0.1619, 0.0008], ["Se", 0.5106, 0.1608, 0.1437], ["W", 0.0118, 0.8283, 0.0727], ["Se", 0.6784, 0.4945, 0.0012], ["Se", 0.6771, 0.4941, 0.1452], ["W", 0.0115, 0.331, 0.0716], ["Se", 0.6776, 0.9942, 0.0006], ["Se", 0.6776, 0.9938, 0.143], ["O", 0.2513, 0.0335, 0.816], ["Sc", 0.7753, 0.1905, 0.7347], ["Sc", 0.746, 0.7177, 0.5085], ["Ta", 0.3724, 0.4633, 0.6958], ["Ta", 0.4632, 0.5773, 0.8286], ["O", 0.521, 0.5286, 0.6396], ["O", 0.1042, 0.006, 0.3683], ["O", 0.9119, 0.8523, 0.7993], ["Sc", 0.605, 0.8472, 0.7339], ["O", 0.4741, 0.7604, 0.4016], ["Sc", 0.5626, 0.9441, 0.5239], ["O", 0.9403, 0.6683, 0.6549], ["O", 0.4442, 0.2909, 0.8632], ["Sc", 0.3932, 0.0204, 0.7691], ["O", 0.2084, 0.1554, 0.5006], ["Ta", 0.4146, 0.3551, 0.439], ["O", 0.7036, 0.462, 0.7347], ["O", 0.1047, 0.416, 0.5743], ["N", 0.4682, 0.6276, 0.7481], ["Sc", 0.7149, 0.3666, 0.4656], ["O", 0.6815, 0.9927, 0.3363], ["Sc", 0.0083, 0.5778, 0.3689], ["Sc", 0.6882, 0.8474, 0.3923], ["Sc", 0.9401, 0.8077, 0.3899], ["O", 0.644, 0.1897, 0.4152], ["Sc", 0.0975, 0.1611, 0.4274], ["O", 0.8387, 0.3745, 0.532], ["Sc", 0.2144, 0.7599, 0.4802], ["O", 0.5067, 0.0616, 0.5685], ["O", 0.9301, 0.7768, 0.5507], ["Sc", 0.2721, 0.2226, 0.8089], ["O", 0.7549, 0.0915, 0.5702], ["O", 0.5137, 0.3751, 0.3058], ["Sc", 0.9111, 0.5141, 0.7076], ["Sc", 0.8548, 0.056, 0.508], ["O", 0.1979, 0.9358, 0.4902], ["O", 0.2954, 0.4101, 0.8378], ["Sc", 0.1623, 0.2766, 0.5523], ["O", 0.504, 0.2981, 0.502], ["O", 0.854, 0.8792, 0.3335], ["N", 0.142, 0.7685, 0.8792], ["O", 0.3479, 0.609, 0.6462], ["O", 0.406, 0.7389, 0.5385], ["N", 0.9819, 0.1754, 0.3577], ["Sc", 0.9454, 0.5018, 0.8397], ["O", 0.3728, 0.0705, 0.6909], ["N", 0.3828, 0.3124, 0.7307], ["Sc", 0.627, 0.3805, 0.8182], ["O", 0.95, 0.9535, 0.4644], ["O", 0.7688, 0.4169, 0.8706], ["O", 0.2597, 0.3024, 0.3865], ["O", 0.5728, 0.2014, 0.7746], ["O", 0.9057, 0.4091, 0.4184], ["Ta", 0.0587, 0.9626, 0.5372], ["Ta", 0.0046, 0.0599, 0.3098], ["Sc", 0.9354, 0.0146, 0.7525], ["O", 0.9226, 0.3683, 0.7749], ["Sc", 0.2673, 0.9859, 0.4007], ["O", 0.0686, 0.4516, 0.8825], ["O", 0.4021, 0.9278, 0.4617], ["O", 0.417, 0.2471, 0.6081], ["Sc", 0.5548, 0.4306, 0.572], ["Sc", 0.0255, 0.4321, 0.4956], ["O", 0.7389, 0.5365, 0.5172], ["O", 0.6, 0.7072, 0.3134], ["N", 0.9938, 0.0678, 0.5756], ["N", 0.6929, 0.9874, 0.4525], ["O", 0.5889, 0.8802, 0.6464], ["O", 0.3174, 0.4877, 0.2797], ["O", 0.1013, 0.5595, 0.6738], ["O", 0.3844, 0.1827, 0.4065], ["Sc", 0.3911, 0.6492, 0.3246], ["O", 0.0727, 0.6291, 0.5385], ["Sc", 0.0817, 0.8424, 0.802], ["Sc", 0.3178, 0.3292, 0.3006], ["O", 0.2038, 0.5797, 0.456], ["O", 0.323, 0.4083, 0.4955], ["Sc", 0.6657, 0.8793, 0.2701], ["O", 0.107, 0.7632, 0.4057], ["Sc", 0.8127, 0.1987, 0.3776], ["Sc", 0.5255, 0.6973, 0.5992], ["Sc", 0.7314, 0.2455, 0.6003], ["Sc", 0.3687, 0.1113, 0.541], ["O", 0.014, 0.2427, 0.4816], ["Sc", 0.1233, 0.8463, 0.6656], ["Sc", 0.7809, 0.6802, 0.757], ["O", 0.9362, 0.6363, 0.7808], ["O", 0.0865, 0.9917, 0.7051], ["Sc", 0.8843, 0.5728, 0.5749], ["Sc", 0.1072, 0.3745, 0.8077], ["O", 0.5483, 0.6023, 0.5278], ["Sc", 0.5272, 0.9704, 0.3966], ["O", 0.1945, 0.4198, 0.727], ["Sc", 0.2111, 0.6273, 0.5991], ["O", 0.7738, 0.8379, 0.702], ["Sc", 0.5445, 0.234, 0.3498], ["O", 0.4167, 0.0192, 0.3436], ["O", 0.7444, 0.7154, 0.4221], ["O", 0.739, 0.2717, 0.3125], ["O", 0.2732, 0.812, 0.6321], ["O", 0.1947, 0.9986, 0.5978], ["Sc", 0.3954, 0.6095, 0.4692], ["Sc", 0.2397, 0.6381, 0.8797], ["O", 0.1657, 0.5924, 0.3217], ["N", 0.6472, 0.5923, 0.8313], ["Sc", 0.6487, 0.5618, 0.3513], ["Sc", 0.2487, 0.151, 0.6649], ["Sc", 0.4622, 0.9672, 0.6509], ["Sc", 0.0556, 0.3489, 0.6621], ["O", 0.63, 0.1509, 0.6734], ["O", 0.7443, 0.0191, 0.7703], ["O", 0.6114, 0.4107, 0.407], ["O", 0.8633, 0.6236, 0.349], ["O", 0.2213, 0.3091, 0.6369], ["O", 0.6892, 0.4024, 0.6173], ["O", 0.4451, 0.8826, 0.7364], ["O", 0.1924, 0.8194, 0.7415], ["Sc", 0.2695, 0.6835, 0.7254], ["Sc", 0.5539, 0.2872, 0.6917], ["O", 0.7155, 0.8503, 0.5573], ["Sc", 0.8082, 0.979, 0.6297], ["O", 0.1908, 0.5984, 0.7987], ["O", 0.0764, 0.1803, 0.7991], ["O", 0.46, 0.8145, 0.2688], ["O", 0.9154, 0.1434, 0.6868], ["O", 0.8668, 0.0236, 0.247], ["O", 0.4738, 0.529, 0.4038], ["O", 0.1622, 0.1614, 0.2661], ["O", 0.8725, 0.3427, 0.6615], ["N", 0.4393, 0.6975, 0.8724], ["H", 0.899, 0.0838, 0.214], ["H", 0.1545, 0.5224, 0.2949], ["H", 0.4281, 0.8778, 0.2746], ["H", 0.7599, 0.2794, 0.2721], ["H", 0.7068, 0.6323, 0.8668], ["H", 0.085, 0.7596, 0.9146], ["H", 0.4412, 0.2378, 0.8959], ["H", 0.2245, 0.8626, 0.8857]]}, "structure_after_r2scan": {"lattice_angstrom": [[11.424, 0.0, 0.0], [-5.712, 9.894, 0.0], [0.0, 0.0, 23.247]], "sites_fractional": [["W", 0.1798, 0.638, 0.0705], ["Se", 0.8451, 0.3056, 0.9973], ["Se", 0.8466, 0.3036, 0.1424], ["W", 0.3457, 0.9719, 0.0699], ["Se", 0.0088, 0.6342, 0.0005], ["Se", 0.0125, 0.638, 0.1424], ["W", 0.1825, 0.1399, 0.0697], ["Se", 0.846, 0.8039, 0.9983], ["Se", 0.8478, 0.8073, 0.1424], ["W", 0.3482, 0.4727, 0.0718], ["Se", 0.0142, 0.1398, 0.9974], ["Se", 0.0162, 0.1426, 0.1383], ["W", 0.5117, 0.8032, 0.0698], ["Se", 0.1848, 0.4734, 0.9989], ["Se", 0.1791, 0.4719, 0.1427], ["W", 0.5133, 0.3065, 0.071], ["Se", 0.1796, 0.9725, 0.9981], ["Se", 0.1805, 0.9728, 0.1423], ["W", 0.6805, 0.6385, 0.0715], ["Se", 0.3484, 0.3078, 0.9987], ["Se", 0.3467, 0.3049, 0.1433], ["W", 0.8462, 0.9715, 0.0692], ["Se", 0.5146, 0.6371, 0.999], ["Se", 0.5142, 0.64, 0.1436], ["W", 0.6799, 0.1388, 0.0698], ["Se", 0.3462, 0.8049, 0.9982], ["Se", 0.3454, 0.8051, 0.1416], ["W", 0.8433, 0.4689, 0.0712], ["Se", 0.5133, 0.1401, 0.9984], ["Se", 0.5129, 0.138, 0.1421], ["W", 0.0133, 0.8059, 0.0706], ["Se", 0.6791, 0.472, 0.9989], ["Se", 0.6791, 0.4715, 0.1437], ["W", 0.0133, 0.3081, 0.0688], ["Se", 0.6785, 0.9708, 0.9977], ["Se", 0.6776, 0.9696, 0.1409], ["O", 0.2551, 0.042, 0.818], ["Sc", 0.7698, 0.1996, 0.7374], ["Sc", 0.745, 0.7242, 0.5088], ["Ta", 0.373, 0.472, 0.6967], ["Ta", 0.463, 0.5844, 0.8298], ["O", 0.5198, 0.5365, 0.6396], ["O", 0.1042, 0.0101, 0.3696], ["O", 0.9068, 0.8603, 0.8005], ["Sc", 0.6048, 0.854, 0.7343], ["O", 0.4819, 0.7686, 0.404], ["Sc", 0.5621, 0.9522, 0.5224], ["O", 0.9417, 0.6747, 0.6544], ["O", 0.4448, 0.2918, 0.8637], ["Sc", 0.3943, 0.0261, 0.7696], ["O", 0.2038, 0.1578, 0.5019], ["Ta", 0.4157, 0.3613, 0.4383], ["O", 0.7033, 0.4679, 0.7355], ["O", 0.1032, 0.4215, 0.5757], ["N", 0.4698, 0.6347, 0.7491], ["Sc", 0.7133, 0.3725, 0.4663], ["O", 0.6817, 0.9973, 0.3361], ["Sc", 0.011, 0.5829, 0.3702], ["Sc", 0.6957, 0.8602, 0.3934], ["Sc", 0.9407, 0.811, 0.3911], ["O", 0.6401, 0.1954, 0.4168], ["Sc", 0.0968, 0.1663, 0.428], ["O", 0.8386, 0.3836, 0.5331], ["Sc", 0.2165, 0.7662, 0.4816], ["O", 0.503, 0.0654, 0.5681], ["O", 0.9287, 0.7825, 0.5509], ["Sc", 0.2724, 0.2303, 0.8093], ["O", 0.7529, 0.0983, 0.5702], ["O", 0.513, 0.3794, 0.3074], ["Sc", 0.9095, 0.5213, 0.7082], ["Sc", 0.8549, 0.0629, 0.5091], ["O", 0.2002, 0.9418, 0.4922], ["O", 0.2971, 0.4159, 0.84], ["Sc", 0.1622, 0.2836, 0.5533], ["O", 0.5027, 0.3046, 0.5026], ["O", 0.8554, 0.8803, 0.3334], ["N", 0.1333, 0.7705, 0.8777], ["O", 0.3474, 0.6171, 0.6471], ["O", 0.4028, 0.7457, 0.5384], ["N", 0.9755, 0.1721, 0.3596], ["Sc", 0.9532, 0.5206, 0.8395], ["O", 0.3735, 0.0783, 0.6917], ["N", 0.3823, 0.3192, 0.7305], ["Sc", 0.6298, 0.3875, 0.8195], ["O", 0.9474, 0.9575, 0.4652], ["O", 0.7765, 0.4332, 0.8706], ["O", 0.2596, 0.3055, 0.3865], ["O", 0.5785, 0.2072, 0.7755], ["O", 0.9046, 0.4145, 0.4202], ["Ta", 0.0584, 0.9686, 0.5379], ["Ta", 0.003, 0.0613, 0.3108], ["Sc", 0.9325, 0.024, 0.7541], ["O", 0.9256, 0.3798, 0.776], ["Sc", 0.2682, 0.9905, 0.4019], ["O", 0.071, 0.4634, 0.8841], ["O", 0.4017, 0.9322, 0.4595], ["O", 0.4141, 0.2533, 0.6085], ["Sc", 0.5527, 0.4376, 0.5722], ["Sc", 0.0251, 0.4383, 0.4964], ["O", 0.7361, 0.5426, 0.518], ["O", 0.6029, 0.7125, 0.314], ["N", 0.9926, 0.0729, 0.5764], ["N", 0.6987, 0.0046, 0.4508], ["O", 0.5883, 0.8869, 0.6466], ["O", 0.3206, 0.4919, 0.2798], ["O", 0.1007, 0.5654, 0.6754], ["O", 0.3841, 0.1874, 0.4082], ["Sc", 0.3951, 0.6488, 0.3276], ["O", 0.0725, 0.6342, 0.5389], ["Sc", 0.0809, 0.8575, 0.7999], ["Sc", 0.3169, 0.3312, 0.3003], ["O", 0.2034, 0.585, 0.4557], ["O", 0.323, 0.412, 0.4955], ["Sc", 0.6646, 0.8826, 0.2709], ["O", 0.1069, 0.7674, 0.4076], ["Sc", 0.8113, 0.2012, 0.3823], ["Sc", 0.5236, 0.7055, 0.5989], ["Sc", 0.733, 0.2537, 0.6012], ["Sc", 0.3671, 0.1189, 0.542], ["O", 0.0149, 0.2499, 0.4825], ["Sc", 0.1241, 0.8524, 0.6666], ["Sc", 0.779, 0.6873, 0.7583], ["O", 0.937, 0.6494, 0.7791], ["O", 0.0891, 0.9966, 0.7102], ["Sc", 0.8839, 0.5801, 0.5749], ["Sc", 0.1073, 0.3829, 0.8095], ["O", 0.5457, 0.6091, 0.5275], ["Sc", 0.5261, 0.9742, 0.3942], ["O", 0.1957, 0.4287, 0.7285], ["Sc", 0.2085, 0.6326, 0.6006], ["O", 0.7742, 0.847, 0.7019], ["Sc", 0.5452, 0.2391, 0.3504], ["O", 0.4161, 0.0265, 0.3433], ["O", 0.7432, 0.7201, 0.4224], ["O", 0.7386, 0.2746, 0.3155], ["O", 0.2724, 0.8172, 0.6342], ["O", 0.1923, 0.0038, 0.5997], ["Sc", 0.3955, 0.615, 0.4699], ["Sc", 0.2415, 0.6476, 0.8809], ["O", 0.1718, 0.601, 0.3235], ["N", 0.6442, 0.5951, 0.8322], ["Sc", 0.6498, 0.5684, 0.3515], ["Sc", 0.247, 0.1569, 0.6665], ["Sc", 0.463, 0.9745, 0.651], ["Sc", 0.0551, 0.3549, 0.6642], ["O", 0.629, 0.1578, 0.6733], ["O", 0.7438, 0.0276, 0.7709], ["O", 0.6106, 0.4187, 0.4083], ["O", 0.8645, 0.6272, 0.3508], ["O", 0.2204, 0.3159, 0.6382], ["O", 0.686, 0.4078, 0.6181], ["O", 0.4466, 0.8903, 0.7366], ["O", 0.1951, 0.8277, 0.743], ["Sc", 0.2694, 0.6918, 0.7258], ["Sc", 0.5537, 0.2954, 0.6915], ["O", 0.7115, 0.8584, 0.5557], ["Sc", 0.8076, 0.987, 0.6307], ["O", 0.1937, 0.6073, 0.8002], ["O", 0.0768, 0.189, 0.7998], ["O", 0.4601, 0.8143, 0.2705], ["O", 0.9147, 0.1499, 0.687], ["O", 0.8647, 0.0238, 0.2472], ["O", 0.4688, 0.5341, 0.4014], ["O", 0.1589, 0.1636, 0.2662], ["O", 0.871, 0.3491, 0.6631], ["N", 0.4419, 0.7052, 0.8741], ["H", 0.8994, 0.0873, 0.2156], ["H", 0.1602, 0.5359, 0.2941], ["H", 0.4191, 0.8706, 0.272], ["H", 0.7582, 0.2757, 0.2752], ["H", 0.7044, 0.6365, 0.8675], ["H", 0.0754, 0.7631, 0.9124], ["H", 0.4329, 0.2113, 0.8824], ["H", 0.2143, 0.866, 0.8831]]}, "definitions": "The barrier for holes is the channel's valence edge less the insulator's, and that for electrons is the insulator's conduction edge less the channel's. By our own rule, the glass's valence edge passes over one filled level for every 20 anions, which in oxides usually puts it 0.2 to 0.7 eV under the highest, and with nitrogen can put it further. Its conduction edge passes over up to as many empty levels that are spread over fewer than ten atoms.", "run_times": ["r²SCAN and HSE06 on the channel in our DFT code, 2 runs (3 to 12 atoms): 24 to 45 s each on 16 vCPUs (AMD EPYC, Intel Xeon).", "melt, quench and vibrations of the glass with PET-MAD, 6 runs (106 atoms): 2,129 to 2,845 s each on 4 vCPUs (AMD EPYC).", "r²SCAN relaxation of the glass in our DFT code, 6 runs (106 atoms): 129 to 452 s each on 16 vCPUs (AMD EPYC).", "levels of the glass in our DFT code, once with HSE06 and twice with dielectric-dependent PBE0, 6 runs (106 atoms): 219 to 296 s each on 16 vCPUs (AMD EPYC).", "melt and quench of the film with PET-MAD, 16 runs (138 atoms): 1,621 to 3,573 s each on 4 vCPUs (AMD EPYC).", "relaxation of the sheet on the film with PET-MAD and D3, 16 runs (174 atoms): 411 to 830 s each on 4 vCPUs (AMD EPYC).", "r²SCAN+rVV10 relaxation of the stack in our DFT code, 16 runs (174 atoms): 95 to 420 s each on 16 vCPUs (AMD EPYC, Intel Xeon)."]}